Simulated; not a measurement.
{"formula": "NaPu2F7", "space_group": "R-3m", "property": "magnetic ground state among collinear orders", "method": {"name": "r²SCAN+U (U = 1 eV on Pu)", "program": "dft", "known_error": "Our tests don't give its error for the magnetic order of a compound of Np or Pu, and it can choose the wrong order, or give one to a crystal that really has none."}, "notes": ["The moments are spins alone, and a site's is that within a sphere whose radius is about 0.4 of its atom's shortest bond.", "The values with spin–orbit coupling rest on a further run, with no atom moved and the spins started along c. All the others leave it out. A small change in an actinide's spin doesn't show that the coupling matters little.", "The moments on plutonium are the spins alone, without the orbital moment, which opposes the spin and is usually as large or larger. The real moments on plutonium, and their order, may be quite different, or they may vanish. With five 5f electrons plutonium's real moment is about 1 μB at most, and with six it is zero, so a larger spin here doesn't mean a larger real moment.", "With spin–orbit coupling a gap in r²SCAN+U is usually too narrow, so it needn't be nearer the real one than the gap without.", "The nearest spins form triangles, whose three spins can't all be opposed. So a non-collinear order, which this search leaves out, may be lower."], "caution": "Some of these results are doubtful; see the notes after them.", "structure": {"cell": {"a": 4.125, "c": 32.248}, "sites": [["Na", "3a", 0, 0, 0], ["Pu", "6c", 0, 0, 0.4288], ["F", "3b", 0, 0, 0.5], ["F", "6c", 0, 0, 0.0775], ["F", "6c", 0, 0, 0.224], ["F", "6c", 0, 0, 0.3602]], "relaxed_in": "r²SCAN+U (U = 1 eV on Pu)", "starting_structure": "a calculated one from the Alexandria database"}, "values": {"magnetic_order": "antiferromagnetic", "kind_of_order_is_decided_in_this_method": true, "net_moment_μB_per_formula_unit": 0.0, "site_moments_μB": {"Pu": [4.32, -4.32]}, "with_spin_orbit": {"sizes_of_spin_moments_μB": {"Pu": 4.16}}, "without_it_on_the_same_k_points": {"sizes_of_spin_moments_μB": {"Pu": 4.32}}, "list_of_orders": [{"order": "the ground state's order (spins opposed in 2/3 of the Pu–Pu pairs at 4.12 Å, all at 4.59 Å and 2/3 at 6.60 Å)", "energy_meV_per_magnetic_atom": -2.8}, {"order": "spins opposed in 2/3 of the Pu–Pu pairs at 4.12 Å, all at 4.59 Å and 1/3 at 6.60 Å", "energy_meV_per_magnetic_atom": -2.7}, {"order": "spins opposed in none of the Pu–Pu pairs at 4.12 Å, all at 4.59 Å and none at 6.60 Å", "energy_meV_per_magnetic_atom": -1.5}, {"order": "spins opposed in none of the Pu–Pu pairs at 4.12 Å, all at 4.59 Å and all at 6.60 Å", "energy_meV_per_magnetic_atom": -1.4}, {"order": "parallel spins", "energy_meV_per_magnetic_atom": 0}]}, "ground_state": {"method": "r²SCAN+U", "program": "dft", "energy_above_hull_meV_per_atom": 64}, "notes_on_the_results": {"notes": ["By their coarse meshes of k-points, the list's energies can be several meV off.", "Spins are opposed in 2/3 of the Pu–Pu pairs at 4.12 Å and in all at 4.59 Å. The pairs that F bridges at over 140° are Pu–F–Pu at 4.59 Å (180°), all opposed.", "This is the lowest state found from eight collinear starts. The list's distances and energies, per Pu, are from rougher runs with fewer k-points, on the structure relaxed from parallel spins. With the full k-points, and relaxed only where that promised a gain, this state lies 2.8 meV per Pu below parallel spins. Relaxing this order promised next to no gain, so its structure is the one to which the parallel start relaxed. The list leaves out further states, from −1.3 up.", "The electrons with a U may settle in several states, and this is the lowest that a search found in this cell."]}}